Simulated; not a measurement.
{"formula": "Fr2PoS2", "space_group": "Cmc2_1", "property": "orbital make-up of the electronic states", "method": {"name": "r²SCAN+rVV10, with Löwdin's projections of the states", "program": "our DFT code", "known_error": "In our tests on 61 crystals, our DFT code and VASP agreed within 0.05 eV on a centre and 1 point on a share nine times in ten, but another choice of orbitals often changes a share by 10 to 60% of itself, and typically moves a centre by 0.1 eV, or by 0.3 for an early metal's d and 0.7 for a metal's p."}, "notes": ["Our DFT code projects the states on free atoms' orbitals, made orthogonal by Löwdin's method, and our own script averages over energy, so counts and shares are approximate.", "A shell's centre is the mean energy of the middle 80% of its filled states, over all its element's atoms, and its marks are the means around their 10% and 90% points. Its count includes its share of the bonds, so a formally empty shell has one too.", "Energies are from the valence-band top, and states are counted down to −17 eV. A shell may have gaps between its marks, so its centre is a mean and needn't be a level. Weight in a distant band can pull a mark far out, and the centre too.", "The shares of the highest filled and the lowest empty state are means over any states that are degenerate with them. Those within 0.3 eV can differ, since a flatter band nearby can outweigh that state.", "The rest of the states lies in shells that aren't named, such as most elements' outer s, or in no orbital, as between the atoms. Most metals' empty p shells aren't projected on, so their neighbours' counts and shares take in part of that weight.", "These states are calculated without spin–orbit coupling, which would split Po 6p.", "The remaining notes are on the crystal's structure and ground state.", "Nearly all the compounds of Fr and Po from which the hull is built are copies of like elements' compounds, so a missing competing phase is likelier than usual.", "Without spin–orbit coupling, the gap in r²SCAN+rVV10 of a compound of Pb, Bi or Po can be far wider than the real one, as it is in PbTe and Bi₂Te₃.", "With spin–orbit coupling a gap in r²SCAN+rVV10 is usually too narrow, so it needn't be nearer the real one than the gap without."], "values": {"filled_shells": {"Po 6p": {"electrons_per_atom": 3.7, "centre_eV": null, "lower_mark_eV": null, "upper_mark_eV": -0.2}, "S 3p": {"electrons_per_atom": 4.9, "centre_eV": -1.76, "lower_mark_eV": -4.2, "upper_mark_eV": -0.6}}, "shares_within_0.3_eV_of_the_valence_band_top_percent": {"S 3p": 50, "Po 6p": 44, "the rest": 6}, "shares_within_0.3_eV_of_the_conduction_band_bottom_percent": {"Po 6p": 49, "S 3p": 33, "the rest": 18}, "shares_of_the_highest_filled_state_percent": {"S 3p": 51, "Po 6p": 44, "the rest": 5}, "shares_of_the_lowest_empty_state_percent": {"Po 6p": 51, "S 3p": 30, "the rest": 19}}, "structure": {"cell": {"a": 7.719, "b": 11.84, "c": 8.074}, "sites": [["Fr", "4a", 0, 0.0691, 0], ["Fr", "4a", 0, 0.4054, 0.1837], ["Po", "4a", 0, 0.2718, 0.6353], ["S", "8b", 0.2463, 0.3269, 0.8306]], "relaxed_in": "r²SCAN+rVV10", "starting_structure": "a guess, made by putting other elements into another crystal's structure, with its cell estimated from like compounds, by learned potentials and a fit to DFT's volumes"}, "ground_state": {"method": "r²SCAN+rVV10", "program": "our DFT code", "energy_above_hull_meV_per_atom": 0, "magnetic_order": "none"}, "notes_on_the_results": {"notes": ["Part of Po 6p lies far down, among the s bands, which pull its lower mark down to −7.5 eV, and can pull its centre too, which comes out at −2.65 eV, so neither is given as a value."]}, "run_times": {"this_property": ["Our DFT code, r²SCAN+rVV10 single point with density of states (10 atoms, 48 k-points, 567-point k-mesh for the density of states): 49 s on 16 vCPUs (Intel Xeon)."]}}